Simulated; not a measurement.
{"formula": "BaCaCo2F8", "space_group": "P-1", "property": "surface energy and band edges", "of": {"face": "(0 1 -1)", "termination": "half a plane of F, with half a plane of Ca at 0.53 Å, half a plane of F at 1.00 Å and CoF at 1.67 Å beneath it as cut"}, "method": {"name": "r²SCAN+U (U = 2.3 eV on Co) on a slab", "program": "dft"}, "notes": ["The cut isn't flat, but goes round some atoms.", "The cut breaks 14.4 Ba–F (2.55 to 2.92 Å) and 9.6 Ca–F (2.29 to 2.46 Å) bonds per nm², for the two new faces together.", "In the slab, the orbitals that have a U started from the crystal's own filling. The free atoms were slightly shaken. The outer ions' other fillings weren't searched, and one may lie lower.", "The slab is bare and stoichiometric. A learned potential (PET-OMat) chose its cut and starting positions, from which r²SCAN+U relaxed it, with its middle held.", "The remaining notes are on the crystal's structure and ground state.", "In our tests on five chlorides and bromides, the gap in r²SCAN with a U was up to 1.5 eV too narrow. We have tested no fluoride, whose gap may be several eV too narrow.", "r²SCAN+U can choose the wrong magnetic order, or give one to a crystal that really has none."], "caution": "Some of these results are doubtful; see the notes after them.", "values": {"surface_energy_J_per_m2": null, "ionisation_energy_eV": null, "electron_affinity_eV": null}, "structure": {"cell": {"a": 4.018, "b": 5.278, "c": 8.448, "alpha": 84.27, "beta": 89.78, "gamma": 82.49}, "sites": [["Ba", "1a", 0, 0, 0], ["Ca", "1b", 0, 0, 0.5], ["Co", "2i", 0.4321, 0.4559, 0.6911], ["F", "2i", 0.0641, 0.701, 0.3106], ["F", "2i", 0.121, 0.7631, 0.7399], ["F", "2i", 0.4461, 0.2611, 0.4898], ["F", "2i", 0.447, 0.2822, 0.9082]], "relaxed_in": "r²SCAN+U (U = 2.3 eV on Co)", "starting_structure": "a calculated one from the Alexandria database", "slab": {"atoms": 72, "thickness_A": 12.7, "surface_cell": {"a": 8.04, "b": 10.88, "gamma": 107.6}}}, "ground_state": {"method": "r²SCAN+U", "program": "dft", "energy_above_hull_meV_per_atom": 82, "magnetic_order": "antiferromagnetic"}, "notes_on_the_results": {"notes": ["The slab, or the cell that it's set against, may not have kept the crystal's state of spins and orbitals. So its figures are unreliable, and none is given as a value."], "on_the_method": {"known_error": "None applies, since it gives no value."}}, "run_times": {"this_property": ["The learned potential PET-OMat, first guess at the structure, which DFT may not use (24 atoms): 13 s on 4 vCPUs (AMD EPYC).", "The learned potential PET-OMat, screening and relaxations of candidate slabs, 4 runs: from 94 s (at most 96 atoms, 1 face) to 11 min (at most 96 atoms, 12 faces) on 16 vCPUs, summing to 20 min.", "r²SCAN+U relaxation in a fixed cell, 10 runs (spin-polarised): from 50 s (24 atoms, 42 k-points, 5 steps) to 19 min (144 atoms, 4 k-points, cell with vacuum, 12 steps) on 16 vCPUs (Intel Xeon), summing to 67 min.", "r²SCAN+U single point, 11 runs (spin-polarised): from 16 s (24 atoms, 36 k-points) to 7.6 min (144 atoms, 6 k-points, cell with vacuum) on 16 vCPUs (Intel Xeon), summing to 26 min.", "r²SCAN+U single point with band energies, 5 runs (spin-polarised): from 10 s (24 atoms, 24 k-points, bands at 1 k-point) to 21 min (144 atoms, 6 k-points, bands at 17 k-points, cell with vacuum) on 16 vCPUs (Intel Xeon), summing to 43 min.", "HSE06 single point with band energies (24 atoms, 18 k-points, bands at 3 k-points, spin-polarised): 98 s on 16 vCPUs (Intel Xeon).", "HSE06 single point (48 atoms, 4 k-points, spin-polarised, cell with vacuum): 80 min on 16 vCPUs (Intel Xeon).", "Together these used 63 vCPU-hours.", "These runs were for 4 cuts of its faces together."]}}